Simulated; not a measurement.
{"material": "amorphous Hf₀.₈Sm₀.₂O₁.₉ on GaN", "family": "amorphous insulators on GaN and silicon carbide", "design": {"channel": "GaN", "host": "Hf", "guest": "Sm", "share": 0.2, "nitrogen": 0}, "what": "one periodic stack of amorphous Hf₀.₈Sm₀.₂O₁.₉ and GaN(0001), with two interfaces", "formula": "Ga120Hf32Sm8H18N120O85", "method": "Quenched from the melt with the learned potential PET-MAD, and partly relaxed in r²SCAN (our DFT code) with the channel's inner planes held. The barriers use this stack's line-up, HSE06 edges for the channel, and dielectric-dependent PBE0 edges for the vibrating glass. The channel is two mirrored halves, whose backs are capped with hydrogen and face each other across a gap.", "check_against_measurements": {"summary": "Barriers for holes were compared with 18 photoemission values from three groups, mostly of simple oxides on GaN. A change of insulator within one group's values was 0.63 eV off, against 1.03 eV for predicting no change, but among the metal oxides alone it was hardly better than predicting no change. Barriers for electrons failed the same check (1.6 eV off, no better than no change), and oxynitrides, the interface's own dipole and the other properties are unchecked.", "properties": {"barrier for holes": {"bar": "missed, with an error in a change of 0.63 eV, where 0.5 was allowed and predicting no change gives 1.03", "least_change_taken_as_resolved": "0.65 eV"}}, "failed": {"barrier for electrons": "an error in a change of 1.63 eV, against a bar of 0.50 and 1.60 for predicting no change"}}, "known_limit": "Against 12 measured cases on GaN and SiC, ten of this method's conduction edges were within about 0.8 eV, as often high as low. MgO's was about 3 eV too low, and that of an oxide of Al and Ti 1.5 eV too high. So a change in the barrier for electrons between insulators was no better than predicting none. Where our DFT code holds a lanthanide's 4f shell in the core, it uses pslibrary's PAW files with an added f projector. That projector was set by agreement with VASP, so a repeat in VASP isn't wholly independent.", "caveats": ["The learned potential treated Sm as Y. DFT has Sm with its 4f shell in the core, so the edges leave out any 4f levels.", "By our own rule, a cell is partly crystallised if its cations' strongest Bragg peak is over half a perfect crystal's. Glassy ones have 0.15 to 0.4 of it, and some lie between.", "The hybrid's gaps of these glasses can miss those of real films by about 2 eV either way. Silica's is 9.9 eV against a measured 8.9 (Afanas'ev and Stesmans, 2000), and MgO's barriers on GaN are 2.3 eV for holes and 0.1 for electrons, against a measured 1.2 and 2.8 (Supardan and colleagues, 2019)."], "against_photoemission": "This very pair wasn't compared. In the check's HfO₂ on GaN, the barrier for holes is 0.31 eV above the median of 2 series of measurements (whose values span 1.3 eV). This design may miss by another amount.", "quench_ps": 13.8, "partly_crystallised": false, "strongest_bragg_peak_of_the_cations": 0.478, "barriers_ev": {"electrons": 1.682, "holes": 1.357}, "r2scan_gap_at_one_k_point_ev": 2.346, "largest_force_left_ev_angstrom": 0.041, "structure_from_learned_potential": {"lattice_angstrom": [[9.567, 5.524, 0.0], [-9.567, 5.524, 0.0], [0.0, 0.0, 46.957]], "sites_fractional": [["Ga", 0.9975, 0.4951, 0.5987], ["Ga", 0.1627, 0.8285, 0.598], ["Ga", 0.9978, 0.9996, 0.5992], ["Ga", 0.1662, 0.3294, 0.5944], ["Ga", 0.3232, 0.6579, 0.5968], ["Ga", 0.3292, 0.1572, 0.5971], ["Ga", 0.4947, 0.4933, 0.5963], ["Ga", 0.6679, 0.8316, 0.5955], ["Ga", 0.4961, 0.9945, 0.5988], ["Ga", 0.6586, 0.3255, 0.5966], ["Ga", 0.8308, 0.6642, 0.5983], ["Ga", 0.8298, 0.1666, 0.6003], ["N", 0.1603, 0.6623, 0.5836], ["N", 0.3297, 0.9923, 0.5835], ["N", 0.1641, 0.1598, 0.5834], ["N", 0.333, 0.4984, 0.5823], ["N", 0.4955, 0.8271, 0.5848], ["N", 0.4936, 0.3266, 0.5833], ["N", 0.6647, 0.6608, 0.5835], ["N", 0.8328, 0.003, 0.5844], ["N", 0.6625, 0.1611, 0.5843], ["N", 0.8295, 0.4956, 0.5852], ["N", 0.9963, 0.8306, 0.5849], ["N", 0.9958, 0.3292, 0.5841], ["Ga", 0.1657, 0.6662, 0.5422], ["Ga", 0.3331, 0.9989, 0.5423], ["Ga", 0.1663, 0.1649, 0.5421], ["Ga", 0.3339, 0.5004, 0.5414], ["Ga", 0.4991, 0.8328, 0.5426], ["Ga", 0.4989, 0.3322, 0.542], ["Ga", 0.6668, 0.6657, 0.542], ["Ga", 0.8343, 0.0017, 0.5427], ["Ga", 0.6664, 0.1654, 0.5427], ["Ga", 0.8333, 0.4998, 0.5429], ["Ga", 0.9997, 0.8333, 0.5429], ["Ga", 0.9985, 0.3326, 0.5425], ["N", 0.0, 0.5, 0.5286], ["N", 0.1667, 0.8333, 0.5286], ["N", 0.0, 0.0, 0.5286], ["N", 0.1667, 0.3333, 0.5286], ["N", 0.3333, 0.6667, 0.5286], ["N", 0.3333, 0.1667, 0.5286], ["N", 0.5, 0.5, 0.5286], ["N", 0.6667, 0.8333, 0.5286], ["N", 0.5, 0.0, 0.5286], ["N", 0.6667, 0.3333, 0.5286], ["N", 0.8333, 0.6667, 0.5286], ["N", 0.8333, 0.1667, 0.5286], ["Ga", 0.0, 0.5, 0.4869], ["Ga", 0.1667, 0.8333, 0.4869], ["Ga", 0.0, 0.0, 0.4869], ["Ga", 0.1667, 0.3333, 0.4869], ["Ga", 0.3333, 0.6667, 0.4869], ["Ga", 0.3333, 0.1667, 0.4869], ["Ga", 0.5, 0.5, 0.4869], ["Ga", 0.6667, 0.8333, 0.4869], ["Ga", 0.5, 0.0, 0.4869], ["Ga", 0.6667, 0.3333, 0.4869], ["Ga", 0.8333, 0.6667, 0.4869], ["Ga", 0.8333, 0.1667, 0.4869], ["N", 0.1667, 0.6667, 0.4733], ["N", 0.3333, 1.0, 0.4733], ["N", 0.1667, 0.1667, 0.4733], ["N", 0.3333, 0.5, 0.4733], ["N", 0.5, 0.8333, 0.4733], ["N", 0.5, 0.3333, 0.4733], ["N", 0.6667, 0.6667, 0.4733], ["N", 0.8333, 1.0, 0.4733], ["N", 0.6667, 0.1667, 0.4733], ["N", 0.8333, 0.5, 0.4733], ["N", 0.0, 0.8333, 0.4733], ["N", 1.0, 0.3333, 0.4733], ["Ga", 0.1667, 0.6667, 0.4316], ["Ga", 0.3333, 1.0, 0.4316], ["Ga", 0.1667, 0.1667, 0.4316], ["Ga", 0.3333, 0.5, 0.4316], ["Ga", 0.5, 0.8333, 0.4316], ["Ga", 0.5, 0.3333, 0.4316], ["Ga", 0.6667, 0.6667, 0.4316], ["Ga", 0.8333, 1.0, 0.4316], ["Ga", 0.6667, 0.1667, 0.4316], ["Ga", 0.8333, 0.5, 0.4316], ["Ga", 0.0, 0.8333, 0.4316], ["Ga", 1.0, 0.3333, 0.4316], ["N", 0.0, 0.5, 0.418], ["N", 0.1667, 0.8333, 0.418], ["N", 0.0, 0.0, 0.418], ["N", 0.1667, 0.3333, 0.418], ["N", 0.3333, 0.6667, 0.418], ["N", 0.3333, 0.1667, 0.418], ["N", 0.5, 0.5, 0.418], ["N", 0.6667, 0.8333, 0.418], ["N", 0.5, 0.0, 0.418], ["N", 0.6667, 0.3333, 0.418], ["N", 0.8333, 0.6667, 0.418], ["N", 0.8333, 0.1667, 0.418], ["Ga", 0.0, 0.5, 0.3763], ["Ga", 0.1667, 0.8333, 0.3763], ["Ga", 0.0, 0.0, 0.3763], ["Ga", 0.1667, 0.3333, 0.3763], ["Ga", 0.3333, 0.6667, 0.3763], ["Ga", 0.3333, 0.1667, 0.3763], ["Ga", 0.5, 0.5, 0.3763], ["Ga", 0.6667, 0.8333, 0.3763], ["Ga", 0.5, 0.0, 0.3763], ["Ga", 0.6667, 0.3333, 0.3763], ["Ga", 0.8333, 0.6667, 0.3763], ["Ga", 0.8333, 0.1667, 0.3763], ["N", 0.1667, 0.6667, 0.3626], ["N", 0.3333, 1.0, 0.3626], ["N", 0.1667, 0.1667, 0.3626], ["N", 0.3333, 0.5, 0.3626], ["N", 0.5, 0.8333, 0.3626], ["N", 0.5, 0.3333, 0.3626], ["N", 0.6667, 0.6667, 0.3626], ["N", 0.8333, 1.0, 0.3626], ["N", 0.6667, 0.1667, 0.3626], ["N", 0.8333, 0.5, 0.3626], ["N", 0.0, 0.8333, 0.3626], ["N", 1.0, 0.3333, 0.3626], ["H", 0.3333, 1.0, 0.3409], ["H", 0.1667, 0.1667, 0.3409], ["H", 0.3333, 0.5, 0.3409], ["H", 0.5, 0.8333, 0.3409], ["H", 0.6667, 0.6667, 0.3409], ["H", 0.6667, 0.1667, 0.3409], ["H", 0.8333, 0.5, 0.3409], ["H", 0.0, 0.8333, 0.3409], ["H", 1.0, 0.3333, 0.3409], ["Ga", 0.0031, 0.5008, 0.0005], ["Ga", 0.1708, 0.8373, 0.0006], ["Ga", 0.005, 0.0031, 0.0002], ["Ga", 0.1749, 0.3425, 0.0012], ["Ga", 0.3387, 0.675, 0.9993], ["Ga", 0.3447, 0.1726, 0.0007], ["Ga", 0.5075, 0.5078, 0.0003], ["Ga", 0.673, 0.8379, 0.0006], ["Ga", 0.5075, 0.0059, 0.9982], ["Ga", 0.6743, 0.3369, 0.0012], ["Ga", 0.8368, 0.6714, 0.0007], ["Ga", 0.8389, 0.1685, 0.0007], ["N", 0.1698, 0.6683, 0.0135], ["N", 0.338, 0.0036, 0.0134], ["N", 0.1755, 0.1736, 0.0133], ["N", 0.3412, 0.5089, 0.0135], ["N", 0.5053, 0.8383, 0.0132], ["N", 0.5084, 0.3405, 0.0137], ["N", 0.6714, 0.6699, 0.0145], ["N", 0.84, 0.0043, 0.0141], ["N", 0.672, 0.1701, 0.014], ["N", 0.8385, 0.5046, 0.014], ["N", 0.0041, 0.8367, 0.014], ["N", 0.0065, 0.3372, 0.0139], ["Ga", 0.1673, 0.6667, 0.0551], ["Ga", 0.3343, 0.0004, 0.055], ["Ga", 0.1678, 0.1674, 0.0551], ["Ga", 0.3347, 0.5017, 0.0552], ["Ga", 0.5007, 0.8341, 0.0548], ["Ga", 0.5011, 0.3345, 0.0554], ["Ga", 0.6673, 0.667, 0.0556], ["Ga", 0.8343, 0.0005, 0.0554], ["Ga", 0.6668, 0.1664, 0.0552], ["Ga", 0.834, 0.5007, 0.0555], ["Ga", 0.0006, 0.8338, 0.0553], ["Ga", 0.0007, 0.3338, 0.0555], ["N", 0.0, 0.5, 0.0689], ["N", 0.1667, 0.8333, 0.0689], ["N", 0.0, 0.0, 0.0689], ["N", 0.1667, 0.3333, 0.0689], ["N", 0.3333, 0.6667, 0.0689], ["N", 0.3333, 0.1667, 0.0689], ["N", 0.5, 0.5, 0.0689], ["N", 0.6667, 0.8333, 0.0689], ["N", 0.5, 0.0, 0.0689], ["N", 0.6667, 0.3333, 0.0689], ["N", 0.8333, 0.6667, 0.0689], ["N", 0.8333, 0.1667, 0.0689], ["Ga", 0.0, 0.5, 0.1106], ["Ga", 0.1667, 0.8333, 0.1106], ["Ga", 0.0, 0.0, 0.1106], ["Ga", 0.1667, 0.3333, 0.1106], ["Ga", 0.3333, 0.6667, 0.1106], ["Ga", 0.3333, 0.1667, 0.1106], ["Ga", 0.5, 0.5, 0.1106], ["Ga", 0.6667, 0.8333, 0.1106], ["Ga", 0.5, 0.0, 0.1106], ["Ga", 0.6667, 0.3333, 0.1106], ["Ga", 0.8333, 0.6667, 0.1106], ["Ga", 0.8333, 0.1667, 0.1106], ["N", 0.1667, 0.6667, 0.1243], ["N", 0.3333, 1.0, 0.1243], ["N", 0.1667, 0.1667, 0.1243], ["N", 0.3333, 0.5, 0.1243], ["N", 0.5, 0.8333, 0.1243], ["N", 0.5, 0.3333, 0.1243], ["N", 0.6667, 0.6667, 0.1243], ["N", 0.8333, 1.0, 0.1243], ["N", 0.6667, 0.1667, 0.1243], ["N", 0.8333, 0.5, 0.1243], ["N", 0.0, 0.8333, 0.1243], ["N", 1.0, 0.3333, 0.1243], ["Ga", 0.1667, 0.6667, 0.1659], ["Ga", 0.3333, 1.0, 0.1659], ["Ga", 0.1667, 0.1667, 0.1659], ["Ga", 0.3333, 0.5, 0.1659], ["Ga", 0.5, 0.8333, 0.1659], ["Ga", 0.5, 0.3333, 0.1659], ["Ga", 0.6667, 0.6667, 0.1659], ["Ga", 0.8333, 1.0, 0.1659], ["Ga", 0.6667, 0.1667, 0.1659], ["Ga", 0.8333, 0.5, 0.1659], ["Ga", 0.0, 0.8333, 0.1659], ["Ga", 1.0, 0.3333, 0.1659], ["N", 0.0, 0.5, 0.1796], ["N", 0.1667, 0.8333, 0.1796], ["N", 0.0, 0.0, 0.1796], ["N", 0.1667, 0.3333, 0.1796], ["N", 0.3333, 0.6667, 0.1796], ["N", 0.3333, 0.1667, 0.1796], ["N", 0.5, 0.5, 0.1796], ["N", 0.6667, 0.8333, 0.1796], ["N", 0.5, 0.0, 0.1796], ["N", 0.6667, 0.3333, 0.1796], ["N", 0.8333, 0.6667, 0.1796], ["N", 0.8333, 0.1667, 0.1796], ["Ga", 0.0, 0.5, 0.2212], ["Ga", 0.1667, 0.8333, 0.2212], ["Ga", 0.0, 0.0, 0.2212], ["Ga", 0.1667, 0.3333, 0.2212], ["Ga", 0.3333, 0.6667, 0.2212], ["Ga", 0.3333, 0.1667, 0.2212], ["Ga", 0.5, 0.5, 0.2212], ["Ga", 0.6667, 0.8333, 0.2212], ["Ga", 0.5, 0.0, 0.2212], ["Ga", 0.6667, 0.3333, 0.2212], ["Ga", 0.8333, 0.6667, 0.2212], ["Ga", 0.8333, 0.1667, 0.2212], ["N", 0.1667, 0.6667, 0.2349], ["N", 0.3333, 1.0, 0.2349], ["N", 0.1667, 0.1667, 0.2349], ["N", 0.3333, 0.5, 0.2349], ["N", 0.5, 0.8333, 0.2349], ["N", 0.5, 0.3333, 0.2349], ["N", 0.6667, 0.6667, 0.2349], ["N", 0.8333, 1.0, 0.2349], ["N", 0.6667, 0.1667, 0.2349], ["N", 0.8333, 0.5, 0.2349], ["N", 0.0, 0.8333, 0.2349], ["N", 1.0, 0.3333, 0.2349], ["H", 0.3333, 1.0, 0.2566], ["H", 0.1667, 0.1667, 0.2566], ["H", 0.3333, 0.5, 0.2566], ["H", 0.5, 0.8333, 0.2566], ["H", 0.6667, 0.6667, 0.2566], ["H", 0.6667, 0.1667, 0.2566], ["H", 0.8333, 0.5, 0.2566], ["H", 0.0, 0.8333, 0.2566], ["H", 1.0, 0.3333, 0.2566], ["O", 0.1133, 0.1756, 0.9064], ["O", 0.1651, 0.8218, 0.6378], ["O", 0.6718, 0.4999, 0.8475], ["O", 0.3722, 0.4819, 0.8513], ["O", 0.3476, 0.5201, 0.6886], ["Hf", 0.9701, 0.0642, 0.7783], ["O", 0.0322, 0.9433, 0.7959], ["O", 0.9209, 0.7575, 0.9092], ["O", 0.2917, 0.0257, 0.7433], ["Sm", 0.2339, 0.4458, 0.8153], ["Hf", 0.7381, 0.7424, 0.9323], ["Hf", 0.4332, 0.1817, 0.7167], ["O", 0.671, 0.542, 0.9125], ["O", 0.7547, 0.0382, 0.8589], ["Hf", 0.5118, 0.5279, 0.7179], ["O", 0.0417, 0.0229, 0.962], ["Sm", 0.1871, 0.0763, 0.8246], ["Hf", 0.3718, 0.9525, 0.7746], ["Hf", 0.5832, 0.7909, 0.7746], ["O", 0.9813, 0.99, 0.6381], ["O", 0.2174, 0.903, 0.8466], ["Sm", 0.355, 0.8774, 0.9313], ["O", 0.867, 0.4283, 0.8591], ["O", 0.0365, 0.0042, 0.8642], ["O", 0.7727, 0.9606, 0.6881], ["O", 0.028, 0.0345, 0.7373], ["O", 0.2598, 0.0911, 0.6913], ["Hf", 0.831, 0.3149, 0.9375], ["O", 0.6111, 0.7431, 0.8516], ["Sm", 0.0131, 0.658, 0.6696], ["O", 0.6441, 0.644, 0.6834], ["O", 0.8246, 0.6598, 0.6396], ["O", 0.4979, 0.3576, 0.689], ["O", 0.6583, 0.4244, 0.7903], ["O", 0.6865, 0.6941, 0.7899], ["Hf", 0.1018, 0.9111, 0.721], ["O", 0.9102, 0.2607, 0.9022], ["O", 0.8508, 0.1911, 0.9622], ["O", 0.4056, 0.3954, 0.8036], ["O", 0.8469, 0.6781, 0.9609], ["O", 0.2971, 0.6232, 0.636], ["O", 0.5677, 0.1973, 0.7507], ["Hf", 0.5437, 0.3642, 0.9358], ["O", 0.6791, 0.5642, 0.7383], ["Sm", 0.9476, 0.1426, 0.7112], ["Hf", 0.3629, 0.5429, 0.9355], ["Hf", 0.4665, 0.2983, 0.7781], ["O", 0.5197, 0.0985, 0.6894], ["O", 0.7051, 0.9402, 0.7447], ["O", 0.3164, 0.1288, 0.6364], ["O", 0.6835, 0.3436, 0.9606], ["O", 0.3464, 0.2091, 0.8624], ["Hf", 0.0986, 0.7057, 0.8252], ["O", 0.1846, 0.3354, 0.6327], ["O", 0.9621, 0.8203, 0.6885], ["O", 0.3756, 0.1141, 0.798], ["Sm", 0.2995, 0.6882, 0.7154], ["Hf", 0.6115, 0.9693, 0.7118], ["O", 0.2193, 0.783, 0.7908], ["O", 0.4902, 0.9467, 0.888], ["O", 0.1075, 0.5515, 0.6926], ["O", 0.7805, 0.2514, 0.7984], ["Hf", 0.936, 0.0969, 0.8822], ["O", 0.3732, 0.3636, 0.9166], ["O", 0.6321, 0.3174, 0.6363], ["O", 0.8699, 0.464, 0.7504], ["Hf", 0.8119, 0.5629, 0.8808], ["Sm", 0.4903, 0.6834, 0.6568], ["Hf", 0.4644, 0.1205, 0.8769], ["Hf", 0.0447, 0.4448, 0.8799], ["O", 0.972, 0.7083, 0.8584], ["O", 0.5181, 0.5193, 0.9598], ["O", 0.7923, 0.9182, 0.9044], ["O", 0.3351, 0.6741, 0.9591], ["O", 0.0101, 0.4952, 0.6381], ["O", 0.7855, 0.9863, 0.7989], ["O", 0.4052, 0.3305, 0.7398], ["Hf", 0.1903, 0.1863, 0.9444], ["O", 0.3711, 0.2078, 0.9605], ["O", 0.588, 0.2572, 0.9057], ["O", 0.6803, 0.8174, 0.6342], ["O", 0.0836, 0.2969, 0.86], ["O", 0.9125, 0.497, 0.9096], ["O", 0.4405, 0.8839, 0.7416], ["Hf", 0.8298, 0.6095, 0.7661], ["O", 0.791, 0.4378, 0.679], ["O", 0.9142, 0.5783, 0.806], ["O", 0.1664, 0.8147, 0.9614], ["O", 0.1388, 0.5621, 0.8417], ["Hf", 0.275, 0.3302, 0.8788], ["O", 0.8121, 0.1906, 0.6392], ["Hf", 0.5586, 0.5862, 0.8242], ["O", 0.9407, 0.221, 0.7545], ["Hf", 0.7087, 0.2371, 0.6657], ["O", 0.5329, 0.7031, 0.9142], ["O", 0.527, 0.9375, 0.7972], ["O", 0.4707, 0.8151, 0.6882], ["Hf", 0.1091, 0.8797, 0.8834], ["O", 0.502, 0.0088, 0.9602], ["O", 0.1494, 0.7372, 0.9064], ["Hf", 0.1455, 0.4561, 0.6604], ["Hf", 0.0062, 0.6695, 0.9388], ["O", 0.2064, 0.3599, 0.9611], ["O", 0.482, 0.9911, 0.6378], ["O", 0.2218, 0.4875, 0.9029], ["Hf", 0.3219, 0.9749, 0.6604], ["O", 0.4677, 0.6515, 0.7421], ["O", 0.1147, 0.2176, 0.8024], ["O", 0.9977, 0.7552, 0.7469], ["O", 0.2141, 0.8316, 0.6954], ["Hf", 0.6903, 0.0694, 0.8202], ["Hf", 0.7881, 0.2691, 0.7528], ["Hf", 0.748, 0.3883, 0.8243], ["O", 0.7036, 0.8317, 0.9632], ["Hf", 0.8355, 0.8543, 0.6624], ["O", 0.9785, 0.4901, 0.9604], ["Hf", 0.6572, 0.4912, 0.66], ["Hf", 0.61, 0.8551, 0.8827], ["O", 0.6044, 0.185, 0.8423], ["Sm", 0.2872, 0.2743, 0.6638], ["O", 0.7648, 0.1887, 0.7096], ["O", 0.4318, 0.6464, 0.8026], ["O", 0.1033, 0.2811, 0.6838], ["O", 0.4944, 0.4825, 0.6362], ["O", 0.2923, 0.0172, 0.9044]]}, "structure_after_r2scan": {"lattice_angstrom": [[9.567, 5.524, 0.0], [-9.567, 5.524, 0.0], [0.0, 0.0, 46.957]], "sites_fractional": [["Ga", 0.9964, 0.4938, 0.5994], ["Ga", 0.1616, 0.8267, 0.5987], ["Ga", 0.9962, 0.9995, 0.5994], ["Ga", 0.1619, 0.3288, 0.5942], ["Ga", 0.3219, 0.6562, 0.596], ["Ga", 0.3303, 0.1527, 0.5965], ["Ga", 0.4916, 0.4918, 0.5957], ["Ga", 0.6673, 0.8298, 0.5938], ["Ga", 0.4929, 0.9883, 0.5987], ["Ga", 0.6575, 0.3251, 0.5968], ["Ga", 0.8287, 0.6636, 0.5982], ["Ga", 0.8273, 0.1659, 0.6008], ["N", 0.1582, 0.6608, 0.5837], ["N", 0.3286, 0.9879, 0.5832], ["N", 0.1649, 0.1597, 0.5841], ["N", 0.3296, 0.4958, 0.5819], ["N", 0.4945, 0.8239, 0.5839], ["N", 0.4925, 0.3246, 0.5831], ["N", 0.6627, 0.658, 0.5829], ["N", 0.8328, 0.0037, 0.5842], ["N", 0.6589, 0.1585, 0.5849], ["N", 0.8287, 0.4952, 0.5855], ["N", 0.9954, 0.8307, 0.5853], ["N", 0.9918, 0.3279, 0.5839], ["Ga", 0.165, 0.6661, 0.5424], ["Ga", 0.3329, 0.998, 0.5422], ["Ga", 0.1664, 0.165, 0.5424], ["Ga", 0.3334, 0.5001, 0.5413], ["Ga", 0.4987, 0.8325, 0.5422], ["Ga", 0.499, 0.332, 0.5419], ["Ga", 0.6666, 0.665, 0.5418], ["Ga", 0.8348, 0.0026, 0.5426], ["Ga", 0.6659, 0.165, 0.543], ["Ga", 0.8334, 0.4998, 0.5431], ["Ga", 0.9997, 0.8334, 0.5431], ["Ga", 0.9977, 0.3326, 0.5425], ["N", 0.0, 0.5, 0.5286], ["N", 0.1667, 0.8333, 0.5286], ["N", 0.0, 0.0, 0.5286], ["N", 0.1667, 0.3333, 0.5286], ["N", 0.3333, 0.6667, 0.5286], ["N", 0.3333, 0.1667, 0.5286], ["N", 0.5, 0.5, 0.5286], ["N", 0.6667, 0.8333, 0.5286], ["N", 0.5, 0.0, 0.5286], ["N", 0.6667, 0.3333, 0.5286], ["N", 0.8333, 0.6667, 0.5286], ["N", 0.8333, 0.1667, 0.5286], ["Ga", 0.0, 0.5, 0.4869], ["Ga", 0.1667, 0.8333, 0.4869], ["Ga", 0.0, 0.0, 0.4869], ["Ga", 0.1667, 0.3333, 0.4869], ["Ga", 0.3333, 0.6667, 0.4869], ["Ga", 0.3333, 0.1667, 0.4869], ["Ga", 0.5, 0.5, 0.4869], ["Ga", 0.6667, 0.8333, 0.4869], ["Ga", 0.5, 0.0, 0.4869], ["Ga", 0.6667, 0.3333, 0.4869], ["Ga", 0.8333, 0.6667, 0.4869], ["Ga", 0.8333, 0.1667, 0.4869], ["N", 0.1667, 0.6667, 0.4733], ["N", 0.3333, 1.0, 0.4733], ["N", 0.1667, 0.1667, 0.4733], ["N", 0.3333, 0.5, 0.4733], ["N", 0.5, 0.8333, 0.4733], ["N", 0.5, 0.3333, 0.4733], ["N", 0.6667, 0.6667, 0.4733], ["N", 0.8333, 1.0, 0.4733], ["N", 0.6667, 0.1667, 0.4733], ["N", 0.8333, 0.5, 0.4733], ["N", 0.0, 0.8333, 0.4733], ["N", 1.0, 0.3333, 0.4733], ["Ga", 0.1667, 0.6667, 0.4316], ["Ga", 0.3333, 1.0, 0.4316], ["Ga", 0.1667, 0.1667, 0.4316], ["Ga", 0.3333, 0.5, 0.4316], ["Ga", 0.5, 0.8333, 0.4316], ["Ga", 0.5, 0.3333, 0.4316], ["Ga", 0.6667, 0.6667, 0.4316], ["Ga", 0.8333, 1.0, 0.4316], ["Ga", 0.6667, 0.1667, 0.4316], ["Ga", 0.8333, 0.5, 0.4316], ["Ga", 0.0, 0.8333, 0.4316], ["Ga", 1.0, 0.3333, 0.4316], ["N", 0.0, 0.5, 0.418], ["N", 0.1667, 0.8333, 0.418], ["N", 0.0, 0.0, 0.418], ["N", 0.1667, 0.3333, 0.418], ["N", 0.3333, 0.6667, 0.418], ["N", 0.3333, 0.1667, 0.418], ["N", 0.5, 0.5, 0.418], ["N", 0.6667, 0.8333, 0.418], ["N", 0.5, 0.0, 0.418], ["N", 0.6667, 0.3333, 0.418], ["N", 0.8333, 0.6667, 0.418], ["N", 0.8333, 0.1667, 0.418], ["Ga", 0.0, 0.5, 0.3763], ["Ga", 0.1667, 0.8333, 0.3763], ["Ga", 0.0, 0.0, 0.3763], ["Ga", 0.1667, 0.3333, 0.3763], ["Ga", 0.3333, 0.6667, 0.3763], ["Ga", 0.3333, 0.1667, 0.3763], ["Ga", 0.5, 0.5, 0.3763], ["Ga", 0.6667, 0.8333, 0.3763], ["Ga", 0.5, 0.0, 0.3763], ["Ga", 0.6667, 0.3333, 0.3763], ["Ga", 0.8333, 0.6667, 0.3763], ["Ga", 0.8333, 0.1667, 0.3763], ["N", 0.1667, 0.6667, 0.3626], ["N", 0.3333, 1.0, 0.3626], ["N", 0.1667, 0.1667, 0.3626], ["N", 0.3333, 0.5, 0.3626], ["N", 0.5, 0.8333, 0.3626], ["N", 0.5, 0.3333, 0.3626], ["N", 0.6667, 0.6667, 0.3626], ["N", 0.8333, 1.0, 0.3626], ["N", 0.6667, 0.1667, 0.3626], ["N", 0.8333, 0.5, 0.3626], ["N", 0.0, 0.8333, 0.3626], ["N", 1.0, 0.3333, 0.3626], ["H", 0.3333, 1.0, 0.3409], ["H", 0.1667, 0.1667, 0.3409], ["H", 0.3333, 0.5, 0.3409], ["H", 0.5, 0.8333, 0.3409], ["H", 0.6667, 0.6667, 0.3409], ["H", 0.6667, 0.1667, 0.3409], ["H", 0.8333, 0.5, 0.3409], ["H", 0.0, 0.8333, 0.3409], ["H", 1.0, 0.3333, 0.3409], ["Ga", 0.0035, 0.5037, 0.0005], ["Ga", 0.1701, 0.8387, 0.0004], ["Ga", 0.0048, 0.0048, 0.0], ["Ga", 0.1742, 0.3432, 0.0009], ["Ga", 0.3377, 0.676, 0.9998], ["Ga", 0.3441, 0.1746, 0.0003], ["Ga", 0.5068, 0.51, 0.0001], ["Ga", 0.6725, 0.84, 0.0007], ["Ga", 0.5066, 0.0075, 0.9983], ["Ga", 0.6734, 0.3385, 0.0008], ["Ga", 0.8355, 0.6731, 0.0005], ["Ga", 0.8385, 0.1704, 0.0007], ["N", 0.1695, 0.6705, 0.0137], ["N", 0.3372, 0.0055, 0.0132], ["N", 0.1752, 0.175, 0.0133], ["N", 0.3404, 0.5097, 0.0136], ["N", 0.5047, 0.8399, 0.0133], ["N", 0.5081, 0.3425, 0.0134], ["N", 0.6709, 0.6719, 0.0145], ["N", 0.8402, 0.0063, 0.0141], ["N", 0.6718, 0.1723, 0.0139], ["N", 0.838, 0.5063, 0.0137], ["N", 0.0035, 0.8382, 0.0138], ["N", 0.0066, 0.3396, 0.0138], ["Ga", 0.1671, 0.667, 0.0552], ["Ga", 0.3341, 0.0007, 0.0549], ["Ga", 0.1678, 0.1676, 0.055], ["Ga", 0.3345, 0.5017, 0.0552], ["Ga", 0.5006, 0.8344, 0.0549], ["Ga", 0.5012, 0.3348, 0.0552], ["Ga", 0.6672, 0.6672, 0.0555], ["Ga", 0.8344, 0.0008, 0.0554], ["Ga", 0.6668, 0.1668, 0.0552], ["Ga", 0.8339, 0.5009, 0.0553], ["Ga", 0.0004, 0.834, 0.0552], ["Ga", 0.0008, 0.3341, 0.0554], ["N", 0.0, 0.5, 0.0689], ["N", 0.1667, 0.8333, 0.0689], ["N", 0.0, 0.0, 0.0689], ["N", 0.1667, 0.3333, 0.0689], ["N", 0.3333, 0.6667, 0.0689], ["N", 0.3333, 0.1667, 0.0689], ["N", 0.5, 0.5, 0.0689], ["N", 0.6667, 0.8333, 0.0689], ["N", 0.5, 0.0, 0.0689], ["N", 0.6667, 0.3333, 0.0689], ["N", 0.8333, 0.6667, 0.0689], ["N", 0.8333, 0.1667, 0.0689], ["Ga", 0.0, 0.5, 0.1106], ["Ga", 0.1667, 0.8333, 0.1106], ["Ga", 0.0, 0.0, 0.1106], ["Ga", 0.1667, 0.3333, 0.1106], ["Ga", 0.3333, 0.6667, 0.1106], ["Ga", 0.3333, 0.1667, 0.1106], ["Ga", 0.5, 0.5, 0.1106], ["Ga", 0.6667, 0.8333, 0.1106], ["Ga", 0.5, 0.0, 0.1106], ["Ga", 0.6667, 0.3333, 0.1106], ["Ga", 0.8333, 0.6667, 0.1106], ["Ga", 0.8333, 0.1667, 0.1106], ["N", 0.1667, 0.6667, 0.1243], ["N", 0.3333, 1.0, 0.1243], ["N", 0.1667, 0.1667, 0.1243], ["N", 0.3333, 0.5, 0.1243], ["N", 0.5, 0.8333, 0.1243], ["N", 0.5, 0.3333, 0.1243], ["N", 0.6667, 0.6667, 0.1243], ["N", 0.8333, 1.0, 0.1243], ["N", 0.6667, 0.1667, 0.1243], ["N", 0.8333, 0.5, 0.1243], ["N", 0.0, 0.8333, 0.1243], ["N", 1.0, 0.3333, 0.1243], ["Ga", 0.1667, 0.6667, 0.1659], ["Ga", 0.3333, 1.0, 0.1659], ["Ga", 0.1667, 0.1667, 0.1659], ["Ga", 0.3333, 0.5, 0.1659], ["Ga", 0.5, 0.8333, 0.1659], ["Ga", 0.5, 0.3333, 0.1659], ["Ga", 0.6667, 0.6667, 0.1659], ["Ga", 0.8333, 1.0, 0.1659], ["Ga", 0.6667, 0.1667, 0.1659], ["Ga", 0.8333, 0.5, 0.1659], ["Ga", 0.0, 0.8333, 0.1659], ["Ga", 1.0, 0.3333, 0.1659], ["N", 0.0, 0.5, 0.1796], ["N", 0.1667, 0.8333, 0.1796], ["N", 0.0, 0.0, 0.1796], ["N", 0.1667, 0.3333, 0.1796], ["N", 0.3333, 0.6667, 0.1796], ["N", 0.3333, 0.1667, 0.1796], ["N", 0.5, 0.5, 0.1796], ["N", 0.6667, 0.8333, 0.1796], ["N", 0.5, 0.0, 0.1796], ["N", 0.6667, 0.3333, 0.1796], ["N", 0.8333, 0.6667, 0.1796], ["N", 0.8333, 0.1667, 0.1796], ["Ga", 0.0, 0.5, 0.2212], ["Ga", 0.1667, 0.8333, 0.2212], ["Ga", 0.0, 0.0, 0.2212], ["Ga", 0.1667, 0.3333, 0.2212], ["Ga", 0.3333, 0.6667, 0.2212], ["Ga", 0.3333, 0.1667, 0.2212], ["Ga", 0.5, 0.5, 0.2212], ["Ga", 0.6667, 0.8333, 0.2212], ["Ga", 0.5, 0.0, 0.2212], ["Ga", 0.6667, 0.3333, 0.2212], ["Ga", 0.8333, 0.6667, 0.2212], ["Ga", 0.8333, 0.1667, 0.2212], ["N", 0.1667, 0.6667, 0.2349], ["N", 0.3333, 1.0, 0.2349], ["N", 0.1667, 0.1667, 0.2349], ["N", 0.3333, 0.5, 0.2349], ["N", 0.5, 0.8333, 0.2349], ["N", 0.5, 0.3333, 0.2349], ["N", 0.6667, 0.6667, 0.2349], ["N", 0.8333, 1.0, 0.2349], ["N", 0.6667, 0.1667, 0.2349], ["N", 0.8333, 0.5, 0.2349], ["N", 0.0, 0.8333, 0.2349], ["N", 1.0, 0.3333, 0.2349], ["H", 0.3333, 1.0, 0.2566], ["H", 0.1667, 0.1667, 0.2566], ["H", 0.3333, 0.5, 0.2566], ["H", 0.5, 0.8333, 0.2566], ["H", 0.6667, 0.6667, 0.2566], ["H", 0.6667, 0.1667, 0.2566], ["H", 0.8333, 0.5, 0.2566], ["H", 0.0, 0.8333, 0.2566], ["H", 1.0, 0.3333, 0.2566], ["O", 0.1065, 0.1843, 0.9063], ["O", 0.1621, 0.8199, 0.6383], ["O", 0.6638, 0.5085, 0.8477], ["O", 0.3637, 0.4874, 0.8503], ["O", 0.3478, 0.5542, 0.6891], ["Hf", 0.9475, 0.0637, 0.7769], ["O", 0.0098, 0.9442, 0.7951], ["O", 0.9137, 0.7653, 0.9095], ["O", 0.2914, 0.027, 0.7425], ["Sm", 0.216, 0.4525, 0.8143], ["Hf", 0.7305, 0.7487, 0.932], ["Hf", 0.4282, 0.1909, 0.7157], ["O", 0.6634, 0.5484, 0.9125], ["O", 0.7488, 0.0452, 0.8588], ["Hf", 0.5063, 0.538, 0.717], ["O", 0.0398, 0.0266, 0.9617], ["Sm", 0.1731, 0.089, 0.8236], ["Hf", 0.3633, 0.9593, 0.7761], ["Hf", 0.5761, 0.808, 0.7754], ["O", 0.9827, 0.998, 0.6387], ["O", 0.2095, 0.9117, 0.847], ["Sm", 0.3541, 0.8763, 0.9302], ["O", 0.86, 0.4371, 0.8591], ["O", 0.0253, 0.0106, 0.8647], ["O", 0.7443, 0.9546, 0.6863], ["O", 0.0264, 0.0443, 0.7376], ["O", 0.2566, 0.0874, 0.6908], ["Hf", 0.832, 0.3221, 0.9384], ["O", 0.6009, 0.7461, 0.8506], ["Sm", 0.9995, 0.6563, 0.671], ["O", 0.6365, 0.6534, 0.6823], ["O", 0.8176, 0.6646, 0.6394], ["O", 0.4878, 0.3662, 0.6883], ["O", 0.6454, 0.4377, 0.7916], ["O", 0.6794, 0.7026, 0.7891], ["Hf", 0.0962, 0.918, 0.7215], ["O", 0.9058, 0.2698, 0.9025], ["O", 0.8497, 0.1953, 0.9624], ["O", 0.3888, 0.3975, 0.8023], ["O", 0.8395, 0.6807, 0.9607], ["O", 0.2966, 0.6256, 0.6349], ["O", 0.5642, 0.2098, 0.7499], ["Hf", 0.5396, 0.3681, 0.9353], ["O", 0.6709, 0.5674, 0.7377], ["Sm", 0.9452, 0.1498, 0.7097], ["Hf", 0.359, 0.5451, 0.9357], ["Hf", 0.4593, 0.3075, 0.777], ["O", 0.5213, 0.1178, 0.6873], ["O", 0.7152, 0.9518, 0.7445], ["O", 0.3256, 0.1146, 0.6355], ["O", 0.6809, 0.3478, 0.9601], ["O", 0.3356, 0.217, 0.8627], ["Hf", 0.0885, 0.7157, 0.8257], ["O", 0.1641, 0.3342, 0.6324], ["O", 0.9548, 0.8349, 0.6894], ["O", 0.3671, 0.1238, 0.7971], ["Sm", 0.2818, 0.6857, 0.7193], ["Hf", 0.6096, 0.9813, 0.7136], ["O", 0.2073, 0.7877, 0.7906], ["O", 0.4823, 0.9518, 0.8857], ["O", 0.0913, 0.5413, 0.694], ["O", 0.7714, 0.2605, 0.7984], ["Hf", 0.927, 0.1048, 0.8828], ["O", 0.3687, 0.3689, 0.9164], ["O", 0.6331, 0.3237, 0.6363], ["O", 0.8614, 0.4752, 0.752], ["Hf", 0.8028, 0.5693, 0.8808], ["Sm", 0.4933, 0.7372, 0.6579], ["Hf", 0.4493, 0.1242, 0.8758], ["Hf", 0.0396, 0.458, 0.8805], ["O", 0.9601, 0.7177, 0.8582], ["O", 0.5153, 0.5249, 0.9597], ["O", 0.7837, 0.924, 0.904], ["O", 0.3303, 0.6733, 0.9599], ["O", 0.0073, 0.4945, 0.6388], ["O", 0.7632, 0.9881, 0.7986], ["O", 0.3965, 0.3366, 0.7388], ["Hf", 0.1884, 0.1867, 0.9433], ["O", 0.37, 0.2125, 0.9603], ["O", 0.5721, 0.2609, 0.9043], ["O", 0.6842, 0.821, 0.632], ["O", 0.0764, 0.3085, 0.8599], ["O", 0.9014, 0.5013, 0.91], ["O", 0.4519, 0.8917, 0.7467], ["Hf", 0.8181, 0.6232, 0.7669], ["O", 0.7798, 0.4485, 0.6801], ["O", 0.9051, 0.5872, 0.8063], ["O", 0.1608, 0.8161, 0.9612], ["O", 0.131, 0.5764, 0.843], ["Hf", 0.2672, 0.3413, 0.8789], ["O", 0.805, 0.1906, 0.6396], ["Hf", 0.5487, 0.5891, 0.8227], ["O", 0.9364, 0.2338, 0.7537], ["Hf", 0.7147, 0.2535, 0.6665], ["O", 0.5242, 0.7101, 0.914], ["O", 0.5114, 0.9462, 0.8009], ["O", 0.4438, 0.8464, 0.6909], ["Hf", 0.0981, 0.8871, 0.8833], ["O", 0.5009, 0.0145, 0.9604], ["O", 0.1365, 0.737, 0.9052], ["Hf", 0.1548, 0.4671, 0.6615], ["Hf", 0.9991, 0.6748, 0.9386], ["O", 0.2041, 0.359, 0.961], ["O", 0.4672, 0.9505, 0.6374], ["O", 0.2176, 0.495, 0.903], ["Hf", 0.3231, 0.9625, 0.6621], ["O", 0.471, 0.6643, 0.7418], ["O", 0.0889, 0.219, 0.8012], ["O", 0.9869, 0.7624, 0.747], ["O", 0.1972, 0.827, 0.6967], ["Hf", 0.6796, 0.0805, 0.8212], ["Hf", 0.7839, 0.282, 0.7532], ["Hf", 0.7404, 0.3993, 0.8244], ["O", 0.6977, 0.8378, 0.963], ["Hf", 0.8298, 0.8577, 0.6617], ["O", 0.9793, 0.4973, 0.9604], ["Hf", 0.6441, 0.4975, 0.6593], ["Hf", 0.6025, 0.8597, 0.8814], ["O", 0.5946, 0.1956, 0.8421], ["Sm", 0.2811, 0.2633, 0.6597], ["O", 0.7585, 0.1971, 0.7101], ["O", 0.426, 0.6562, 0.8016], ["O", 0.1198, 0.2939, 0.685], ["O", 0.4818, 0.4737, 0.6351], ["O", 0.2804, 0.0217, 0.9047]]}, "definitions": "The barrier for holes is the channel's valence edge less the insulator's, and that for electrons is the insulator's conduction edge less the channel's. By our own rule, the glass's valence edge passes over one filled level for every 20 anions, which in oxides usually puts it 0.2 to 0.7 eV under the highest, and with nitrogen can put it further. Its conduction edge passes over up to as many empty levels that are spread over fewer than ten atoms.", "run_times": ["r²SCAN and HSE06 on the channel's crystal in our DFT code (4 atoms): 11 s on 16 vCPUs (Intel Xeon).", "melt, quench and vibrations of the glass with PET-MAD, 6 runs (87 atoms): 969 to 1,688 s each on 4 vCPUs (AMD EPYC, Intel Xeon).", "r²SCAN relaxation of the glass in our DFT code, 6 runs (87 atoms): 124 to 703 s each on 16 vCPUs (AMD EPYC, Intel Xeon).", "levels of the glass in our DFT code, once with HSE06 and twice with dielectric-dependent PBE0, 6 runs (87 atoms): 295 to 538 s each on 16 vCPUs (AMD EPYC, Intel Xeon).", "melt and quench of the insulator on the channel with PET-MAD, 10 runs (293 atoms): 997 to 1,511 s each on 16 vCPUs (AMD EPYC, Intel Xeon).", "r²SCAN relaxation of the stack in our DFT code, 10 runs (383 atoms): 609 to 1,025 s each on 16 vCPUs (AMD EPYC, Intel Xeon)."]}